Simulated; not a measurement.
{"formula": "YAgAuZn", "space_group": "F-43m", "property": "Mössbauer parameters", "of": {"nucleus": "197Au"}, "method": {"name": "r²SCAN", "program": "dft", "known_error": "In our tests on ten salts, and no alloy, its splittings missed the measured ones by 0.4 mm/s on average, and by as much where they were small."}, "notes": ["The parameters are for atoms at rest. They are calculated with harder PAW data than usual. Velocities are for the γ ray of 77.3 keV.", "The line was fitted to shifts from −1.47 to +2.45 mm/s, so one outside that range may be further off.", "The values leave out spin–orbit coupling."], "values": {"sites": {"Au": {"isomer_shift_mm_per_s": null, "quadrupole_splitting_mm_per_s": 0}}}, "structure": {"cell": {"a": 6.775}, "sites": [["Y", "4a", 0, 0, 0], ["Ag", "4b", 0.5, 0.5, 0.5], ["Au", "4c", 0.25, 0.25, 0.25], ["Zn", "4d", 0.75, 0.75, 0.75]], "relaxed_in": "r²SCAN", "starting_structure": "a calculated one from the Open Quantum Materials Database"}, "ground_state": {"method": "r²SCAN", "program": "dft", "energy_above_hull_meV_per_atom": 129, "magnetic_order": "none"}, "notes_on_the_results": {"notes": ["At Au the isomer shift comes out as +5.20 mm/s.", "By Löwdin's projections, Au's d orbitals hold 9.65 electrons. These counts move charge from anions to cations, so they compare only between sites with like neighbours, and to about 0.03 electron.", "The isomer shift is against a source in Pt, from the density at the nucleus by a straight line that is fitted to the measured shifts of 12 sites. It misses those by nearly a fifth of their range, so the shift isn't given as a value."]}, "run_times": {"this_property": ["r²SCAN single point with electric field gradients, 2 runs (4 atoms, 800 eV cutoff): 55 s (17×17×17 k-mesh) and 2.5 min (23×23×23 k-mesh) on 4 vCPUs (Intel Xeon).", "r²SCAN single point (4 atoms, 14×14×14 k-mesh): 28 s on 4 vCPUs (Intel Xeon).", "Together these used 15 vCPU-minutes."]}}